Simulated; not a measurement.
{"formula": "Ta2VSe6", "space_group": "C2/m", "property": "plasma frequency and Fermi velocity", "method": {"name": "r²SCAN+rVV10", "program": "The DFT code and BoltzTraP2 26.3.1", "known_error": "In our tests on 28 metals, its plasma frequencies missed the measured ones by 13% in the median and were mostly too high, most of all in the magnets Fe and FeSn, at 1.7 and 2.6 times the measured."}, "notes": ["BoltzTraP2 interpolated the bands from 2130 irreducible k-points. The sums over the Fermi surface are at 300 K, without spin–orbit coupling, averaged over magnetic domains. The plasma frequency is Drude's, unscreened. All electrons are taken to have one mean free path λ, which isn't calculated. Correlations that make electrons heavier are left out.", "These are the figures of the magnetic order that is given, and can change much with that order.", "The remaining notes are on the crystal's structure and ground state.", "Without a U, r²SCAN+rVV10 can turn an insulating sulfide or selenide with moments into a metal, as r²SCAN did GaV₄S₈ in our tests, though most such metals had no gap in HSE06 either.", "r²SCAN+rVV10 can give a metal moments that are too large, or that the real one lacks, and can choose the wrong order."], "caution": "Some of these results are doubtful; see the notes after them.", "structure": {"cell": {"a": 16.34, "b": 3.529, "c": 7.545, "beta": 108.63}, "sites": [["Ta", "4i", 0.3499, 0, 0.6862], ["V", "2a", 0, 0, 0], ["Se", "4i", 0.1649, 0, 0.0792], ["Se", "4i", 0.1719, 0, 0.577], ["Se", "4i", 0.5059, 0, 0.7521]], "relaxed_in": "r²SCAN+rVV10", "starting_structure": "a calculated one from the Alexandria database"}, "values": {"plasma_frequency_eV": 0.73, "rms_fermi_velocity_1e5_m_per_s": 1.47, "resistivity_times_mean_free_path_1e-16_ohm_m2": 177, "lowest_plasma_frequency_eV": 0.32, "highest_plasma_frequency_eV": 1.08, "resistivity_times_mean_free_path_along_best_axis_1e-16_ohm_m2": 86.1, "resistivity_times_mean_free_path_along_worst_axis_1e-16_ohm_m2": 743}, "ground_state": {"method": "r²SCAN+rVV10", "program": "dft", "energy_above_hull_meV_per_atom": 0, "magnetic_order": "antiferromagnetic"}, "notes_on_the_results": {"notes": ["The plasma frequency is 1.08 eV along b, 0.56 at 9° from the normal to the ab plane and 0.32 at 9° from a, with a root mean square of 0.73. On their own k-mesh, these sums have 0.21 states per eV and atom at the Fermi level.", "The resistivity times λ is 86.1 × 10⁻¹⁶ Ω m² along b, 251 at 12° from the normal to the ab plane and 743 at 12° from a, with a harmonic mean of 177.", "In this method it has few carriers, whose number rests on a slight overlap of the bands, so these figures are only rough.", "The remaining notes are on the crystal's structure and ground state.", "In its magnetic order, a distortion strains the crystal by up to 0.3% and shifts atoms by up to 0.07 Å, which is averaged out in the structure that is given."]}, "run_times": {"this_property": ["r²SCAN+rVV10 single point with band energies, 11 runs (18 atoms, 320 k-points, spin-polarised): from 97 s (bands at 106 k-points) to 4.6 min (bands at 532 k-points) on 16 vCPUs (AMD EPYC), summing to 34 min.", "BoltzTraP2, band interpolation and Boltzmann transport, 4 runs (18 atoms): from 4 s (12 bands, 106 irreducible k-points) to 27 s (12 bands, 2,130 irreducible k-points) on 4 vCPUs (AMD EPYC), summing to 40 s.", "Together these used 9.2 vCPU-hours."]}}